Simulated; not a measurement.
{"formula": "HfTiCSb", "space_group": "P-6m2", "property": "orbital make-up of the electronic states", "method": {"name": "r²SCAN, with Löwdin's projections of the states", "program": "our DFT code", "known_error": "In our tests on 61 crystals, our DFT code and VASP agreed within 0.05 eV on a centre and 1 point on a share nine times in ten, but another choice of orbitals often changes a share by 10 to 60% of itself, and typically moves a centre by 0.1 eV, or by 0.3 for an early metal's d and 0.7 for a metal's p."}, "notes": ["Our DFT code projects the states on free atoms' orbitals, made orthogonal by Löwdin's method, and our own script averages over energy, so counts and shares are approximate.", "A shell's centre is the mean energy of the middle 80% of its filled states, over all its element's atoms, and its marks are the means around their 10% and 90% points. Its count includes its share of the bonds, so a formally empty shell has one too.", "Energies are from the Fermi level, and states are counted down to −17 eV. A shell may have gaps between its marks, so its centre is a mean and needn't be a level. Weight in a distant band can pull a mark far out, and the centre too.", "Densities of states are of both spins, and are converged to about 5%, except beside narrow peaks and in dips. Those at the Fermi level are averaged over about 0.1 eV, so beside a steep edge they take in its tail.", "The rest of the states lies in shells that aren't named, such as most elements' outer s, or in no orbital, as between the atoms. Most metals' empty p shells aren't projected on, so their neighbours' counts and shares take in part of that weight.", "These states are calculated without spin–orbit coupling, which would split Hf 5d and Sb 5p."], "values": {"filled_shells": {"Hf 5d": {"electrons_per_atom": 3.1, "centre_eV": null, "lower_mark_eV": null, "upper_mark_eV": -0.6}, "Ti 3d": {"electrons_per_atom": 2.9, "centre_eV": -2.48, "lower_mark_eV": -6.6, "upper_mark_eV": -0.3}, "C 2p": {"electrons_per_atom": 3.4, "centre_eV": -3.66, "lower_mark_eV": -5.3, "upper_mark_eV": -2.7}, "Sb 5s": {"electrons_per_atom": 1.6, "centre_eV": -10.04, "lower_mark_eV": -12.2, "upper_mark_eV": -5.7}, "Sb 5p": {"electrons_per_atom": 3.5, "centre_eV": -3.69, "lower_mark_eV": null, "upper_mark_eV": -1.0}}, "states_at_the_fermi_level_per_eV_per_atom": 0.55, "mean_states_per_eV_per_atom_in_ranges_from_the_fermi_level": {"−1.5 to 0 eV": 0.38, "−0.3 to 0 eV": 0.57, "0 to 0.3 eV": 0.5, "0 to 1.5 eV": 0.55}, "shares_at_the_fermi_level_percent": {"Ti 3d": 44, "Sb 5p": 25, "Hf 5d": 23, "C 2p": 4, "Sb 5s": 1, "the rest": 3}, "states_at_the_fermi_level_per_eV_per_atom_of_its_element": {"Hf 5d": 0.51, "Ti 3d": 0.96, "C 2p": 0.088, "Sb 5s": 0.025, "Sb 5p": 0.54}}, "structure": {"cell": {"a": 3.336, "c": 13.399}, "sites": [["Hf", "2g", 0, 0, 0.3292], ["Ti", "2h", "1/3", "2/3", 0.1591], ["C", "2i", "2/3", "1/3", 0.2393], ["Sb", "1a", 0, 0, 0], ["Sb", "1d", "1/3", "2/3", 0.5]], "relaxed_in": "r²SCAN", "starting_structure": "a calculated one from the Open Quantum Materials Database"}, "ground_state": {"method": "r²SCAN", "program": "our DFT code", "energy_above_hull_meV_per_atom": 42, "magnetic_order": "none"}, "notes_on_the_results": {"notes": ["Part of Hf 5d lies far down, among the s bands, which pull its lower mark down to −9.4 eV, and can pull its centre too, which comes out at −3.47 eV, so neither is given as a value.", "Part of Sb 5p lies far down, among the s bands, which pull its lower mark down to −7.0 eV, so that isn't given as a value.", "Within 1.5 eV of the Fermi level the density of states, per eV and atom and averaged over about 0.1 eV, is highest (0.71) at +0.95 eV. Within 1.5 eV of the Fermi level it is lowest (0.23) at −1.15 eV."]}, "run_times": {"this_property": ["Our DFT code, r²SCAN single point with density of states (8 atoms, 432 k-points, 2,645-point k-mesh for the density of states): 66 s on 4 vCPUs (Intel Xeon)."]}}